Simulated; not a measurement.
{"formula": "Li2TlAlSe4", "space_group": "I-4", "property": "spin–orbit splittings at the band edges", "method": {"name": "r²SCAN with spin–orbit coupling", "program": "dft", "known_error": "In our tests on 11 semiconductors with no atom heavier than tellurium, r²SCAN's split-off energies were typically 5% under the measured ones (in Carrier and Wei, arXiv:cond-mat/0403409), while its gaps are usually too narrow, and its spin splittings have had only one test against measurement (Sakano et al., arXiv:1205.3005)."}, "notes": ["The bands, and so the gap, were made self-consistent with spin–orbit coupling, with no atom moved.", "The remaining notes are on the crystal's structure and ground state.", "The gap in r²SCAN+rVV10 is typically 20 to 30% too narrow, by our tests.", "With spin–orbit coupling a gap in r²SCAN+rVV10 is usually too narrow, so it needn't be nearer the real one than the gap without."], "values": {"r²SCAN_gap_without_the_coupling_eV": 1.94, "r²SCAN_gap_with_the_coupling_eV": 1.83, "valence_top_at": "Γ", "conduction_bottom_at": "Γ", "valence_split_off_energy_eV": 0.38, "valence_spin_splitting_meV": 0, "valence_spin_splitting_coefficient_α_eV_Å": "under 0.05", "conduction_spin_splitting_meV": 0, "conduction_spin_splitting_coefficient_α_eV_Å": 0.08}, "structure": {"cell": {"a": 5.909, "c": 11.353}, "sites": [["Li", "2a", 0, 0, 0], ["Li", "2c", 0, 0.5, 0.25], ["Tl", "2b", 0, 0, 0.5], ["Al", "2d", 0, 0.5, 0.75], ["Se", "8g", 0.2277, 0.2502, 0.8656]], "relaxed_in": "r²SCAN+rVV10", "starting_structure": "a calculated one from the Open Quantum Materials Database"}, "ground_state": {"method": "r²SCAN+rVV10", "program": "dft", "energy_above_hull_meV_per_atom": 0, "magnetic_order": "none"}, "notes_on_the_results": {"notes": ["Without the coupling, the valence edge at Γ has three levels within 5.1 meV. With it, the second pair of levels there lies 3.1 meV lower than the first, and the third 385 meV lower. That fits one threefold level which the crystal field has split, with a split-off energy of 383 meV, though the levels' orbitals weren't examined.", "Without the coupling, the conduction edge isn't a threefold level that lies clear of the other bands, so it gets no split-off energy.", "Spins at the valence edge: the band's two branches lie within 1 meV of each other. Near Γ they have no splitting that is linear in k, or one with a coefficient under 0.05 eV Å. The fit gives about 0.040, which is too small to be resolved here.", "Spins at the conduction edge: the band's two branches lie within 1 meV of each other. Near Γ they part by 2αk, with a linear coefficient α of 0.08 eV Å across [0 0 1] and next to nothing along it. The spins turn the opposite way to k as k goes round the point, in Dresselhaus's pattern. Their component along any one axis makes up at most 50% of their squared length, with each direction of k weighted by its splitting squared. Rashba's pattern makes up 0% of the spins' squared length, with the same weights."]}, "run_times": {"this_property": ["r²SCAN single point, 2 runs (8 atoms): 8 s (4×4×4 k-mesh) and 16 s (200 k-points) on 4 vCPUs (Intel Xeon).", "r²SCAN single point with band energies, 2 runs (8 atoms, 4×4×4 k-mesh): 22 s (bands at 62 k-points) and 23 s (bands at 3 k-points) on 4 vCPUs (Intel Xeon).", "r²SCAN+SOC single point with band energies (8 atoms, 4×4×4 k-mesh, with a search for the band edges over many further k-points): 21 s on 16 vCPUs (Intel Xeon).", "Together these used 10 vCPU-minutes."]}}